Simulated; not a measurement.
{"formula": "ZrCo4Zn", "space_group": "F-43m", "property": "surface energy and work function", "of": {"face": "(1 1 0)", "termination": "half a plane of Co, with ZrCo2Zn at 1.20 Å beneath it as cut"}, "method": {"name": "r²SCAN on a slab", "program": "dft", "known_error": "In our r²SCAN tests on four faces of Fe and Ni, work functions were 0.25 to 1.0 eV too low, and Fe's mean surface energy matched measurement; other magnets' are untested."}, "notes": ["The slab was started in the crystal's magnetic order, and no other was tried at the face.", "The surface stress is rough: in our test on one face of a metal, it went from 0.8 to 1.9 N/m with the mesh and the thickness.", "The moments are sizes, for each element's outermost atoms, however deep those lie. Each is within a sphere whose radius is about 0.4 of its atom's shortest bond, so a change in that bond at the face changes the value by that alone.", "The cut leaves half of one plane on each side, and a face that ends in a whole plane can have very different values.", "The cut breaks 24.6 Co–Zn (2.81 Å), 18.5 Co–Co (2.40 Å), 18.5 Zr–Co (2.81 Å) and 6.2 Zr–Zn (2.94 Å) bonds per nm², for the two new faces together.", "The slab is bare and stoichiometric. A learned potential (PET-OMat) chose its cut and starting positions, from which r²SCAN relaxed it. A reconstruction may have been missed, and no other thickness was tried.", "The remaining notes are on the crystal's structure and ground state.", "r²SCAN puts the magnetic metals Cr, Fe and Co too low in energy beside many of their compounds, so one that has been made can seem unstable, most of all where that element is among its competing phases.", "r²SCAN can give a metal moments that are too large, or that the real one lacks, and can choose the wrong order."], "structure": {"cell": {"a": 6.778}, "sites": [["Zr", "4a", 0, 0, 0], ["Co", "16e", 0.6252, 0.6252, 0.6252], ["Zn", "4c", 0.25, 0.25, 0.25]], "relaxed_in": "r²SCAN", "starting_structure": "a calculated one, made by putting other elements into a structure from the Materials Project or the Crystallography Open Database and relaxing it with the learned potential PET-OMat", "slab": {"atoms": 30, "thickness_A": 12.0, "surface_cell": {"a": 4.79, "b": 6.78, "gamma": 90.0}}}, "values": {"surface_energy_J_per_m2": 2.26, "work_function_eV": 4.2, "tensile_surface_stress_averaged_over_directions_N_per_m": 2.2, "outer_atoms_move_out_from_slab_middle_A": {"Co": -0.14}, "moment_within_spheres_of_topmost_atoms_μB": {"Co": 1.9, "Zr": 0.35}, "their_moment_within_spheres_in_the_crystal_μB": {"Co": 1.68, "Zr": 0.4}}, "ground_state": {"method": "r²SCAN", "program": "dft", "energy_above_hull_meV_per_atom": 14, "magnetic_order": "ferromagnetic"}, "notes_on_the_results": {"notes": ["Another cut of this face gives 2.24 J/m², as the mean of its two sides."]}, "run_times": {"this_property": ["The learned potential PET-OMat, first guess at the structure, which DFT may not use (6 atoms): 14 s on 4 vCPUs (Intel Xeon).", "The learned potential PET-OMat, screening and relaxations of candidate slabs, 3 runs (at most 96 atoms): from 38 s (1 face) to 84 s (7 faces) on 16 vCPUs (Intel Xeon), summing to 2.7 min.", "r²SCAN relaxation in a fixed cell, 3 runs (spin-polarised, cell with vacuum): from 45 s (18 atoms, 64 k-points, 5 steps) to 7.2 min (36 atoms, 40 k-points, 9 steps) on 16 vCPUs, summing to 11 min.", "r²SCAN single point, 5 runs (spin-polarised): from 30 s (18 atoms, 144 k-points, cell with vacuum) to 6.6 min (36 atoms, 84 k-points, cell with vacuum) on 16 vCPUs, summing to 13 min.", "r²SCAN single point (6 atoms, 2,448 k-points, spin-polarised): 1.9 min on 4 vCPUs (Intel Xeon 6975P-C).", "r²SCAN relaxation in a fixed cell, 3 runs (spin-polarised, cell with vacuum): from 65 s (24 atoms, 64 k-points, 4 steps) to 11 min (30 atoms, 48 k-points, 13 steps) on 16 vCPUs, summing to 16 min.", "r²SCAN single point, 4 runs (spin-polarised): from 85 s (24 atoms, 144 k-points, cell with vacuum) to 6.7 min (30 atoms, 96 k-points, cell with vacuum) on 16 vCPUs, summing to 14 min.", "r²SCAN single point (6 atoms, 2,880 k-points, spin-polarised): 3.7 min on 4 vCPUs (Intel Xeon).", "Together these used 16 vCPU-hours.", "These runs were for 6 cuts of its faces together."]}}